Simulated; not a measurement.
{"formula": "LiCoN", "space_group": "Pnma", "property": "electric field gradients and quadrupole couplings", "method": {"name": "r²SCAN", "program": "dft", "known_error": "In our tests on 74 crystals, none a known magnet or with a U, 83 quadrupole couplings lay typically 10% from the measured ones, but small ones can be far off, and in four salts with nearly degenerate d orbitals Fe's Mössbauer splittings were mostly 1.6 to 3 times too large."}, "notes": ["The gradients are for atoms at rest. Vzz is the tensor's principal value of largest size. A coupling is the size of eQVzz/h, for the isotope's tabulated quadrupole moment Q (Stone, IAEA, INDC(NDS)-0833, 2021).", "The gradients are those of the magnetic state, whose order, uneven filling of the orbitals or slight distortion can give a site a gradient or an asymmetry that the structure's symmetry forbids. Where it makes a site's atoms differ, the largest is given. An NQR line leaves out the hyperfine field of that order, which would split it.", "The remaining notes are on the crystal's structure and ground state.", "r²SCAN can choose the wrong magnetic order, or give one to a crystal that really has none.", "r²SCAN puts the magnetic metals Cr, Fe and Co too low in energy beside many of their compounds, so this crystal's energy above the hull may be too high."], "caution": "Some of these results are doubtful; see the notes after them.", "values": {"sites": {"Li": {"Vzz_1e21_V_per_m2": 0.108, "asymmetry": 0.86, "isotope": "7Li", "quadrupole_coupling_size_MHz": 0.105, "highest_NQR_line_MHz": 0.059}, "Co": {"Vzz_1e21_V_per_m2": -6.77, "asymmetry": 0.87, "Vzz_axis": "at 82° to its shortest bond (to N)", "isotope": "59Co", "quadrupole_coupling_size_MHz": 68.7, "highest_NQR_line_MHz": 13.5}, "N": {"Vzz_1e21_V_per_m2": 1.37, "asymmetry": 0.45, "isotope": "14N", "quadrupole_coupling_size_MHz": 0.679, "highest_NQR_line_MHz": 0.586}}}, "structure": {"cell": {"a": 9.968, "b": 2.849, "c": 4.255}, "sites": [["Li", "4c", 0.0515, 0.25, 0.202], ["Co", "4c", 0.2181, 0.25, 0.7335], ["N", "4c", 0.358, 0.25, 0.439]], "relaxed_in": "r²SCAN", "starting_structure": "a calculated one from the Materials Project"}, "ground_state": {"method": "r²SCAN", "program": "dft", "energy_above_hull_meV_per_atom": 14, "magnetic_order": "antiferromagnetic"}, "notes_on_the_results": {"notes": ["By Löwdin's projections, Co's d orbitals hold 7.64 electrons, and dxy + dx²−y² − (dxz + dyz)/2 − dz² is −0.23, with z along the axis of Vzz. These counts move charge from anions to cations, so they compare only between sites with like neighbours, and to about 0.03 electron. A positive imbalance makes Vzz more positive, but uneven p orbitals, which aren't counted, often outweigh it.", "Where the asymmetry is near 1, Vzz's sign and axis say little.", "The remaining notes are on the crystal's structure and ground state.", "In its magnetic order, a distortion strains the crystal by up to 0.5% and shifts atoms by up to 0.02 Å, which is averaged out in the structure that is given.", "Calculated moments can open a gap as narrow as this crystal's in one that is really a metal, as r²SCAN's do in TaSe₂, though a real gap may also be wider."]}, "run_times": {"this_property": ["r²SCAN single point with electric field gradients (24 atoms, 160 k-points, spin-polarised): 80 s on 16 vCPUs (Intel Xeon).", "r²SCAN single point (24 atoms, 160 k-points, spin-polarised): 1.7 min on 16 vCPUs (Intel Xeon).", "Together these used 49 vCPU-minutes."]}}